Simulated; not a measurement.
{"formula": "Ti5In2Al", "space_group": "I4/mmm", "property": "altermagnetism and spin splitting", "method": {"name": "r²SCAN", "program": "dft", "known_error": "Its classing of a given order agreed with a second analysis for all 137 antiferromagnets in our tests, so it is as sure as the calculated order and structure."}, "notes": ["In the calculated order, spins are opposed in all of the Ti1–Ti2 pairs at 2.87 Å and in none of the Ti2–Ti2 pairs at 2.90 Å. An element's sites are numbered as they come in the structure. The real crystal's pattern can be another.", "The remaining notes are on the crystal's structure and ground state.", "r²SCAN can give a metal moments that are too large, or that the real one lacks, and can choose the wrong order."], "caution": "The crystal's structure or ground state is in some doubt; see the notes after the results.", "structure": {"cell": {"a": 4.103, "c": 17.107}, "sites": [["Ti", "2a", 0, 0, 0], ["Ti", "8g", 0, 0.5, 0.1174], ["In", "4e", 0, 0, 0.2493], ["Al", "2b", 0, 0, 0.5]], "relaxed_in": "r²SCAN", "starting_structure": "a calculated one from the Alexandria database"}, "values": {"is_altermagnet": false, "largest_spin_moment_within_a_sphere_μB": 0.57}, "ground_state": {"method": "r²SCAN", "program": "dft", "energy_above_hull_meV_per_atom": 11, "magnetic_order": "antiferromagnetic", "kind_of_order_is_decided_in_this_method": false}, "notes_on_the_results": {"notes": ["It isn't an altermagnet, since a translation takes one spin's atoms to the other's, which makes the two spins' bands the same at every k-point. None of the orders that were searched is one.", "The remaining notes are on the crystal's structure and ground state.", "The magnetic order is undecided, since the lowest states are too close to rank with confidence."]}}